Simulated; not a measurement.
{"material": "I-4 Ni₃P(110) on Pnma IrSi(101)", "family": "joints between two conductors", "design": {"substrate": "IrSi", "film": "Ni3P", "fit": 1}, "method": "One abrupt interface between two stoichiometric slabs in vacuum, at 0 K, with the film strained to the substrate. Indices are on the axes of each space group's standard setting. Each crystal was relaxed beforehand in r²SCAN+rVV10 in VASP. The learned potential PET-MAD ranked its faces and endings, and with D3 chose the arrangement, and but for magnetic metals and some other magnets set the film's thinning and inner displacements and each slab's far face, which DFT holds as they are. r²SCAN+rVV10 in our DFT code (PAW, 480 eV, dipole correction) relaxed up to 6 Å on each side of the interface, and the same atoms of each slab alone, for up to three pairs of endings. The values are those of the pair with the highest work of separation less the cost of its two cuts, which is the potential's less what the bare slabs gain in DFT.", "check_against_measurements": {"summary": "The works were compared with published values for 30 pairs. The 6 pairs of solid elements, whose values rest on estimated surface energies, were 0.27 J/m² off (root mean square), but the 24 of a metal on a carbide, nitride or boride, mostly measured as liquid drops and then raised by 28% (the median by which the solid metals' calculated surface energies exceed their liquids' measured surface tensions), were 1.3 J/m² too high on average, and their differences hardly beat predicting none (1.15 against 1.26 J/m²). The work functions of 41 faces, nearly all of elements, were 0.31 eV off, and 0.11 eV too low on average. Works between other compounds, and the distance, are unchecked. About a fifth of the library was added after this comparison: most of its magnets, ordered alloys and semimetals, every crystal of over 24 atoms, and those with Pr, Nd or a noble gas.", "properties": {"work of separation": {"bar": "missed, with an error in a change of 1.18 J/m², against a bar of 0.45 and 1.44 for predicting no change", "least_change_taken_as_resolved": "1.45 J/m²"}, "contact potential": {"bar": "missed, with an error in a change of 0.41 eV, against a bar of 0.30 and 0.82 for predicting no change", "least_change_taken_as_resolved": "0.45 eV"}}}, "warnings": ["Nothing tests how far the two crystals would react in time, or whether this interface could be grown. Other faces, endings or oxygen contents can give very different values."], "substrate": {"formula": "IrSi", "space_group": "Pnma", "lattice_lengths_A": [5.529, 3.248, 6.244], "face": "(101)", "cells_in_the_ending": 1, "outer_planes_before_relaxing": "Si, Ir₂Si at 0.7 Å, Ir₂Si at 2.5 Å", "on_the_relaxed_bare_face": "each element's outermost atom lies at a depth of 0.0 Å for Si and 0.6 Å for Ir", "bare_work_function_eV": 5.21}, "film": {"formula": "Ni3P", "space_group": "I-4", "lattice_lengths_A": [8.844, 8.844, 4.317], "face": "(110)", "cells_in_the_ending": 1, "outer_planes_before_relaxing": "Ni₂, NiP at 0.4 Å, P at 1.0 Å, Ni at 1.3 Å", "on_the_relaxed_bare_face": "each element's outermost atom lies at a depth of 0.0 Å for Ni and 0.2 Å for P", "note": "The lattice lengths are the unstrained crystal's, and the bare levels the strained film's.", "bare_work_function_eV": 4.86}, "fit": "2 cells of Ni₃P(110) on 2 of IrSi(101), with [1-11] along [010], in 54.2 Å² and 112 atoms; the film is strained by +3.8% and −3.4% in the plane and −0.2% along its normal", "values": {"work_of_separation_J_per_m2": 3.06, "shortest_distance_across_A": 2.19, "contact_potential_eV": -0.35}, "standard_errors": {}, "definitions": {"work_of_separation_J_per_m2": "The energy to part the interface into two relaxed slabs, with the film still strained.", "shortest_distance_across_A": "The shortest distance between an atom of the substrate and one of the film.", "contact_potential_eV": "The film's work function less the substrate's, on the bare faces that join."}, "search": ["the learned potential PET-MAD, with D3's dispersion, relaxed 32 placings, and has a work of separation of 3.16 J/m² for this one", "IrSi ends, before relaxing and in one cell of its face, in Si, Ir₂Si at 0.7 Å, Ir₂Si at 2.5 Å", "Ni₃P ends, before relaxing and in one cell of its face, in Ni₂, NiP at 0.4 Å, P at 1.0 Å, Ni at 1.3 Å"], "other_endings": [], "bonding": "shortest distance across 2.19 Å (Ni–Si, the film's atom first); contacts within 1.17 times their covalent radii and 0.7 Å of both atoms' shortest: Ni–Si 14.8 per nm² at 2.19–2.57 Å, P–Ir 3.7 per nm² at 2.40–2.51 Å, P–Si 1.8 per nm² at 2.47 Å, Ni–Ir 12.9 per nm² at 2.62–2.83 Å", "structure": {"cell_A": [[-6.495, 0.0, 0.0], [-3.248, -8.34, 0.0], [0.0, 0.0, 38.4]], "symbols": "Si Si Ir Ir Ir Ir Si Si Si Si Ir Ir Ir Ir Si Si Si Si Ir Ir Ir Ir Si Si Si Si Ir Ir Ir Ir Si Si Si Si Ir Ir Ir Ir Si Si Si Si Ir Ir Ir Ir Si Si Ni Ni P Ni P Ni Ni Ni Ni Ni Ni P Ni P Ni Ni Ni Ni P Ni P Ni Ni Ni Ni Ni Ni P Ni P Ni Ni Ni Ni P Ni P Ni Ni Ni Ni Ni Ni P Ni P Ni Ni Ni Ni P Ni P Ni Ni Ni Ni Ni Ni P Ni P Ni Ni", "substrate_atoms": 48, "positions_from_the_learned_potential_A": [[-5.69, -4.27, 7.46], [-5.69, -7.95, 7.89], [-4.06, -6.08, 8.05], [-5.69, -1.98, 8.19], [-4.06, -0.05, 9.75], [-5.69, -4.31, 9.83], [-4.06, -2.49, 9.89], [-4.06, -6.09, 10.47], [-5.69, -7.99, 11.47], [-5.68, -3.23, 11.99], [-4.06, -1.48, 12.17], [-5.68, -5.68, 12.22], [-4.07, -3.72, 13.87], [-5.69, -7.9, 13.91], [-4.06, -6.16, 14.11], [-4.06, -1.4, 14.55], [-5.66, -3.28, 15.62], [-5.69, -6.87, 16.2], [-4.07, -5.1, 16.3], [-5.58, -0.97, 16.33], [-4.0, -7.43, 17.92], [-5.62, -3.25, 18.06], [-4.03, -1.4, 18.26], [-4.19, -5.08, 18.73], [-2.44, -4.27, 7.46], [-8.94, -7.95, 7.89], [-7.31, -6.08, 8.05], [-2.44, -1.98, 8.19], [-0.82, -0.05, 9.75], [-2.44, -4.31, 9.83], [-7.31, -2.49, 9.89], [-7.31, -6.09, 10.47], [-8.93, -7.99, 11.47], [-2.43, -3.23, 11.99], [-0.81, -1.48, 12.17], [-2.44, -5.68, 12.22], [-7.3, -3.67, 13.91], [-8.92, -7.9, 13.92], [-7.3, -6.14, 14.07], [-0.81, -1.34, 14.66], [-2.46, -3.28, 15.58], [-8.91, -6.87, 16.15], [-7.31, -5.09, 16.26], [-2.55, -0.94, 16.34], [-7.36, -7.36, 18.01], [-2.48, -3.28, 18.03], [-0.82, -1.49, 17.89], [-7.29, -5.09, 18.56], [-7.07, -7.1, 30.94], [-2.05, -0.53, 30.81], [-4.11, -1.05, 30.77], [-6.07, -0.19, 30.62], [-8.96, -6.34, 30.25], [-4.61, -6.83, 29.84], [-6.89, -5.9, 28.88], [-3.37, -0.02, 28.78], [-1.13, -0.83, 28.45], [-9.01, -7.5, 28.33], [-4.91, -6.72, 27.43], [-4.57, -0.71, 27.13], [-7.32, -6.8, 26.58], [-2.98, -6.25, 26.56], [-2.59, -0.34, 26.23], [-6.55, -0.21, 26.19], [-4.62, -0.9, 24.88], [-4.43, -6.8, 24.82], [-6.53, -7.33, 24.5], [-8.53, -6.36, 24.48], [-9.69, -8.34, 23.88], [-2.12, -0.57, 23.62], [-7.76, -8.01, 22.76], [-5.87, -6.27, 22.6], [-3.67, -7.08, 22.12], [-6.59, -1.2, 22.07], [-2.52, -0.41, 21.27], [-7.16, -7.02, 20.94], [-5.01, -0.46, 20.23], [-0.71, -0.0, 20.12], [-5.32, -6.63, 19.99], [-2.55, -6.42, 19.92], [-5.45, -2.93, 30.94], [-3.67, -4.7, 30.81], [-5.74, -5.22, 30.77], [-7.7, -4.36, 30.62], [-7.33, -2.17, 30.25], [-2.98, -2.66, 29.84], [-5.27, -1.73, 28.88], [-4.99, -4.19, 28.78], [-2.76, -5.0, 28.45], [-7.39, -3.33, 28.33], [-3.29, -2.55, 27.43], [-6.2, -4.88, 27.13], [-5.7, -2.63, 26.58], [-1.36, -2.08, 26.56], [-4.22, -4.51, 26.23], [-8.17, -4.38, 26.19], [-6.24, -5.1, 24.88], [-2.78, -2.64, 24.84], [-4.88, -3.16, 24.55], [-6.89, -2.15, 24.48], [-8.05, -4.22, 23.91], [-3.75, -4.74, 23.59], [-6.07, -3.81, 22.8], [-4.14, -2.09, 22.71], [-1.92, -2.87, 22.26], [-8.26, -5.44, 22.07], [-4.1, -4.71, 21.15], [-5.39, -2.7, 21.03], [-6.46, -4.53, 20.49], [-2.17, -4.09, 20.36], [-3.46, -2.37, 20.26], [-7.32, -2.25, 19.99]], "relaxed_positions_A": [[-5.69, -4.27, 7.46], [-5.69, -7.95, 7.89], [-4.06, -6.08, 8.05], [-5.69, -1.98, 8.19], [-4.06, -0.05, 9.75], [-5.69, -4.31, 9.83], [-4.06, -2.49, 9.89], [-4.06, -6.09, 10.47], [-5.69, -7.99, 11.47], [-5.68, -3.23, 11.99], [-4.06, -1.48, 12.17], [-5.68, -5.68, 12.22], [-4.06, -3.74, 13.86], [-5.7, -7.93, 13.92], [-4.06, -6.18, 14.11], [-4.06, -1.43, 14.56], [-5.66, -3.33, 15.62], [-5.7, -6.89, 16.21], [-4.03, -5.14, 16.31], [-5.56, -1.02, 16.35], [-3.99, -7.47, 17.92], [-5.63, -3.32, 18.06], [-4.06, -1.41, 18.31], [-4.18, -5.14, 18.73], [-2.44, -4.27, 7.46], [-8.94, -7.95, 7.89], [-7.31, -6.08, 8.05], [-2.44, -1.98, 8.19], [-0.82, -0.05, 9.75], [-2.44, -4.31, 9.83], [-7.31, -2.49, 9.89], [-7.31, -6.09, 10.47], [-8.93, -7.99, 11.47], [-2.43, -3.23, 11.99], [-0.81, -1.48, 12.17], [-2.44, -5.68, 12.22], [-7.31, -3.69, 13.9], [-8.91, -7.94, 13.91], [-7.3, -6.15, 14.08], [-0.82, -1.37, 14.67], [-2.46, -3.29, 15.6], [-8.91, -6.92, 16.14], [-7.35, -5.11, 16.27], [-2.57, -0.96, 16.38], [-7.39, -7.38, 18.03], [-2.51, -3.31, 18.06], [-0.82, -1.53, 17.9], [-7.35, -5.1, 18.58], [-7.09, -7.11, 31.01], [-2.06, -0.54, 30.87], [-4.13, -1.07, 30.84], [-6.09, -0.2, 30.69], [-8.97, -6.35, 30.31], [-4.62, -6.85, 29.91], [-6.91, -5.92, 28.94], [-3.38, -0.04, 28.84], [-1.15, -0.85, 28.51], [-9.03, -7.51, 28.39], [-4.92, -6.74, 27.49], [-4.58, -0.73, 27.2], [-7.34, -6.81, 26.64], [-2.99, -6.27, 26.62], [-2.61, -0.36, 26.3], [-6.56, -0.23, 26.26], [-4.63, -0.93, 24.94], [-4.42, -6.82, 24.87], [-6.53, -7.35, 24.56], [-8.53, -6.38, 24.53], [-9.71, -8.37, 23.93], [-2.13, -0.59, 23.66], [-7.76, -8.04, 22.81], [-5.85, -6.32, 22.65], [-3.65, -7.11, 22.18], [-6.61, -1.24, 22.11], [-2.49, -0.45, 21.29], [-7.14, -7.05, 20.99], [-5.0, -0.47, 20.31], [-0.67, -0.03, 20.15], [-5.27, -6.65, 20.07], [-2.54, -6.44, 19.97], [-5.46, -2.94, 31.01], [-3.69, -4.71, 30.87], [-5.75, -5.24, 30.84], [-7.71, -4.37, 30.69], [-7.35, -2.18, 30.31], [-3.0, -2.68, 29.91], [-5.28, -1.75, 28.94], [-5.0, -4.21, 28.84], [-2.77, -5.02, 28.51], [-7.4, -3.34, 28.39], [-3.3, -2.57, 27.49], [-6.21, -4.9, 27.2], [-5.71, -2.64, 26.64], [-1.37, -2.1, 26.62], [-4.23, -4.53, 26.3], [-8.19, -4.4, 26.26], [-6.25, -5.13, 24.94], [-2.78, -2.65, 24.88], [-4.89, -3.18, 24.6], [-6.89, -2.18, 24.53], [-8.07, -4.25, 23.96], [-3.76, -4.77, 23.63], [-6.09, -3.86, 22.86], [-4.16, -2.12, 22.74], [-1.93, -2.89, 22.31], [-8.26, -5.47, 22.13], [-4.12, -4.74, 21.18], [-5.41, -2.77, 21.08], [-6.49, -4.61, 20.54], [-2.19, -4.11, 20.42], [-3.49, -2.39, 20.31], [-7.32, -2.3, 20.02]], "largest_force_eV_per_A": 0.039}, "run_times": ["structure search with the learned potential PET-MAD and D3 (112 atoms): 142 s on 16 vCPUs (Intel Xeon).", "r²SCAN+rVV10 relaxation of a slab in our DFT code, 3 runs (48 to 112 atoms): 77 to 318 s each on 16 vCPUs (AMD EPYC).", "r²SCAN+rVV10 single point of a slab in our DFT code, 3 runs (48 to 112 atoms): 42 to 229 s each on 16 vCPUs (AMD EPYC)."]}